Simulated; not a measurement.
{"formula": "La3AsO3", "space_group": "C2/m", "property": "large polarons", "method": {"name": "r²SCAN, by Fröhlich's model and Feynman's solution of it, from the band masses, the Born charges and the vibrations at Γ", "program": "dft", "known_error": "In our tests on six simple semiconductors and halides, the electrons' coupling lay within 20% of the value that follows from measurements in five (listed by Devreese, arXiv:cond-mat/0004497) and was half of it in CuCl (whose measured phonon we took from memory), and holes, edges of d or f bands and compounds of Pb, Bi or Po weren't tested."}, "notes": ["Spin–orbit coupling is left out. Where an edge is made of the levels of As, other than s levels, it can change that carrier's mass severalfold, and the other values change with the mass.", "Masses are in electron masses, at the polar phonons' energy from each band edge, and α is the Fröhlich coupling. The model leaves out short-range forces, which can trap a carrier whatever its α.", "Here k is in the reciprocal vectors of the cell that is given.", "The remaining notes are on the crystal's structure and ground state.", "The gap in r²SCAN is typically 20 to 30% too narrow, by our tests."], "caution": "Some of these results are doubtful; see the notes after them.", "structure": {"cell": {"a": 13.771, "b": 4.002, "c": 12.224, "beta": 118.62}, "sites": [["La", "4i", 0.1158, 0, 0.4491], ["La", "4i", 0.1271, 0, 0.8874], ["La", "4i", 0.3405, 0, 0.7902], ["As", "4i", 0.3749, 0, 0.317], ["O", "4i", 0.0657, 0, 0.2082], ["O", "4i", 0.3114, 0, 0.587], ["O", "4i", 0.3384, 0, 0.9902]], "relaxed_in": "r²SCAN", "starting_structure": "a calculated one from the Open Quantum Materials Database"}, "values": {"electron_frohlich_coupling": 2.16, "electron_polaron_binding_meV": 93, "electron_polaron_mass_m_e": 2.0, "hole_frohlich_coupling": 2.11, "hole_polaron_binding_meV": 93, "hole_polaron_mass_m_e": 1.1, "mean_longitudinal_polar_phonon_meV": 42}, "ground_state": {"method": "r²SCAN", "program": "dft", "energy_above_hull_meV_per_atom": 26, "magnetic_order": "none"}, "notes_on_the_results": {"notes": ["ε∞ is 6.97 and ε₀ is 27.9, and 1/ε∞ − 1/ε₀, as a mean over directions, is 0.108. The longitudinal polar modes that screen most lie between 17 and 65 meV. One mean stands for them only roughly.", "Electrons, at the zone-boundary point k = (1, 0, 0): the conductivity mass is 1.3, and α uses ⟨√m⟩² = 1.2. Summed over the polar modes, α is 2.16, and with a mean phonon of 42 meV the length √(ħ/2mω) is 8.9 Å. The polaron is bound by 92.9 meV, and its mass is 2.0. With the band's anisotropy, the coupling adds to the polaron's mass, to first order, as α = 2.38 would in a round band. By direction and band, the masses run from about 0.78 to 3.6 or more, so one mass stands for them only roughly. The band is no ellipsoid, and by a rough estimate its warping could change the polaron's mass by a tenth to a fifth.", "Holes, at Γ: the conductivity mass is 0.50, and α uses ⟨√m⟩² = 1.0. Summed over the polar modes, α is 2.11, and with a mean phonon of 43 meV the length √(ħ/2mω) is 9.3 Å. The polaron is bound by 92.9 meV, and its mass is 1.1. With the band's anisotropy, the coupling adds to the polaron's mass, to first order, as α = 3.67 would in a round band. By direction and band, the masses run from about 0.17 to 8.2 or more, so one mass stands for them only roughly.", "Each band within 0.12 eV of an edge is calculated out to 0.4 Å⁻¹ from it, and interpolated smoothly between the calculated directions. The conductivity mass is from the carriers' mean squared speed in those bands, by Boltzmann's weights. Their kT is set to two fifths of the phonons' energy, so that a parabolic band's current would be carried at that energy.", "For the coupling and the range of masses, a band is taken as a parabola in each direction, which understates α and the polaron's mass where it flattens further out. Where it doesn't reach the phonons' energy, the parabola is fitted where it comes nearest to that, and is rough. In the coupling, a split-off band counts by its Boltzmann factor at 300 K, or is left out if it's over 0.04 eV away and flat in some direction. A polaron's mass is the conductivity mass times the factor that Feynman's whole solution gives for the ellipsoid that best fits its band.", "With so narrow a calculated gap, ε∞ and a light band's mass can be far off, and the polarons' values with them."]}, "run_times": {"this_property": ["r²SCAN DFPT Γ-point phonons, permittivity and Born charges with their ground state (14 atoms, 108 k-points, further k-points of its own for the field's response): 3.4 min on 16 vCPUs (Intel Xeon).", "r²SCAN single point with band energies, 2 runs (14 atoms, 36 k-points, bands at 105 k-points): 26 to 28 s each on 16 vCPUs (Intel Xeon).", "r²SCAN single point with band energies (14 atoms, 36 k-points, bands at 169 k-points): 52 s on 4 vCPUs (Intel Xeon).", "Together these used 72 vCPU-minutes."]}}